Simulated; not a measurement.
{"formula": "Sc2Se3", "space_group": "P-31c", "property": "electric field gradients and quadrupole couplings", "method": {"name": "r²SCAN", "program": "dft", "known_error": "In our tests on 74 crystals, 83 quadrupole couplings of various elements lay typically 10% from the measured ones, and within 25% four times in five, though small ones can be far off."}, "notes": ["The gradients are for atoms at rest. Vzz is the tensor's principal value of largest size. A coupling is the size of eQVzz/h, for the isotope's tabulated quadrupole moment Q (Stone, IAEA, INDC(NDS)-0833, 2021). A site's number counts its element's sites in the structure's order.", "The remaining notes are on the crystal's structure and ground state.", "The gap in r²SCAN is typically 20 to 30% too narrow, by our tests."], "caution": "The crystal's structure or ground state is in some doubt; see the notes after the results.", "values": {"sites": {"Sc1": {"Vzz_1e21_V_per_m2": -0.43, "asymmetry": 0.0, "Vzz_axis": "along c", "isotope": "45Sc", "quadrupole_coupling_size_MHz": 2.3, "highest_NQR_line_MHz": 0.492}, "Sc2": {"Vzz_1e21_V_per_m2": -1.45, "asymmetry": 0.0, "Vzz_axis": "along c", "isotope": "45Sc", "quadrupole_coupling_size_MHz": 7.7, "highest_NQR_line_MHz": 1.65}, "Sc3": {"Vzz_1e21_V_per_m2": -0.105, "asymmetry": 0.0, "Vzz_axis": "along c", "isotope": "45Sc", "quadrupole_coupling_size_MHz": 0.558, "highest_NQR_line_MHz": 0.119}, "Se": {"Vzz_1e21_V_per_m2": -4.06, "asymmetry": 0.76}}}, "structure": {"cell": {"a": 6.687, "c": 12.734}, "sites": [["Sc", "2b", 0, 0, 0], ["Sc", "2c", "1/3", "2/3", 0.25], ["Sc", "4f", "1/3", "2/3", 0.5166], ["Se", "12i", 0.0179, 0.342, 0.1204]], "relaxed_in": "r²SCAN", "starting_structure": "a calculated one from the Open Quantum Materials Database"}, "ground_state": {"method": "r²SCAN", "program": "dft", "energy_above_hull_meV_per_atom": 19, "magnetic_order": "none"}, "notes_on_the_results": {"notes": ["The remaining notes are on the crystal's structure and ground state.", "The crystal lies 19 meV per atom above another structure of this formula, one from the Materials Project in space group Fddd."]}, "run_times": {"this_property": ["r²SCAN single point with electric field gradients (20 atoms, 108 k-points): 31 s on 4 vCPUs (Intel Xeon)."]}}